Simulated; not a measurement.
{"formula": "Sc6CuSn2", "space_group": "P-62m", "property": "optical response and colour of a metal", "method": {"name": "r²SCAN", "program": "dft", "known_error": "In our tests on 21 metals, its reflectance near 633 nm missed the measured one by 4 percentage points in the median, but by 19 to 28 in copper, TiN and AuAl₂, and in an earlier test by 38 in VN."}, "notes": ["The spectrum is that of independent particles, without local fields or spin–orbit coupling. The free electrons' damping isn't calculated, but taken as 0.1 eV. The transitions between bands are smeared by 0.1 eV, and their lifetimes, which would smooth peaks and dips, are left out.", "A reflectance is a flat surface's at normal incidence, and the colour is that of its mirror reflection in daylight. They and ε are means over polarisations. The film is free-standing and has that mean ε, and the sunlight is AM1.5G. The sphere is far smaller than the wavelength, and a value for a range is a mean over photon energy. The dip is the lowest clear local minimum from 390 to 750 nm, and its place is only rough.", "These are the figures of the magnetic order that is given, and can change much with that order. The plasma energy and colour can be far off if the moments are false.", "The lowest plasmon is taken as the first energy at which ε₁ rises through zero with an ε₂ under 2, or under 5 if that zero is sharp. The strongest peak of energy loss can lie far higher. Over 8 eV ε₁ often grazes zero, so the plasmon can be many eV wide, and another zero could have counted. Its energy hasn't been tested against measurement.", "The remaining notes are on the crystal's structure and ground state.", "r²SCAN can give a metal moments that are too large, or that the real one lacks, and can choose the wrong order."], "values": {"unscreened_plasma_energy_of_free_electrons_eV": 2.89, "least_unscreened_plasma_energy_over_polarisations_eV": 1.44, "polarisation_of_plasmon_and_onset": "along c", "lowest_plasmon_eV": 13.91, "interband_onset_eV": null, "reflectance_percent": {"450 nm": 41, "550 nm": 42, "633 nm": 40, "650 nm": 43}, "permittivity_at_633_nm": {"ε1": 1.9, "ε2": 11}, "dip_in_reflectance": {"wavelength_nm": 400, "reflectance_percent": 37}, "interband_ε2": {"0.5 eV": 32, "0.75 eV": 21, "1 eV": 25, "1.25 eV": 24, "1.5 eV": 20, "2 eV": 11, "3 eV": 9.6, "5 eV": 7.1}, "colour_CIELAB": {"L*": 71, "a*": -4, "b*": 0, "C*": 4}, "sunlight_absorbed_by_an_opaque_piece_percent": 50, "daylight_through_a_10_nm_film_percent": 34, "width_of_hyperbolic_range_eV": 0.0, "absorption_of_a_small_sphere_in_water_um2_per_um3": {"400 to 700 nm": 19, "700 to 1350 nm": 6.6}, "mean_interband_ε2_from_800_to_2500_nm": 24}, "structure": {"cell": {"a": 7.863, "c": 3.772}, "sites": [["Sc", "3f", 0.4, 0, 0], ["Sc", "3g", 0.7571, 0, 0.5], ["Cu", "1a", 0, 0, 0], ["Sn", "2d", "1/3", "2/3", 0.5]], "relaxed_in": "r²SCAN", "starting_structure": "a calculated one from the Alexandria database"}, "ground_state": {"method": "r²SCAN", "program": "dft", "energy_above_hull_meV_per_atom": 27, "magnetic_order": "ferromagnetic"}, "notes_on_the_results": {"notes": ["The free electrons' plasma energy is 2.89 eV (1.4 across c and 4.6 along c). The plasmon is given for light polarised along c, where the crystal conducts best. That polarisation's ε₁ first rises through zero at 1.91 eV, but with an ε₂ of 8.7 that is too damped to count as a plasmon. The lowest zero that is sharp, or has little loss, is the plasmon at 13.91 eV.", "Up to 8 eV, the mean ε₂ of the transitions between bands has local peaks of 29 at 1.1 eV and 8.6 at 6.0 eV. For light polarised along c, the ε₂ of the transitions between bands is already over 1 at 0.3 eV, the lowest energy that is looked at, so no onset is given. A clear window, in which it stays under 1 just above the plasmon, is looked for only where the plasmon lies under 5 eV.", "At 633 nm, depending on the polarisation, it reflects 42% across c and 38% along c, a contrast of 4 points.", "Between 0.5 and 5 eV, a small sphere of it in water absorbs with its most prominent peak at 1.92 eV, where its cross-section for each volume is 17 μm² per μm³ and ε is 0.12 + 8.7i for the polarisation that absorbs most. By 5 eV that cross-section has risen further, to 61. The sphere's plasmon needs ε₁ near −3.5 and a small ε₂.", "From 0.3 eV, the lowest energy that is looked at, to 1.73 eV, ε₁ is negative for one polarisation and positive for another, and that is the widest of several such stretches. But to count as hyperbolic it has to be larger in size than ε₂ in both, and no such range is 0.05 eV wide. Within that stretch it comes nearest at 0.82 eV, where ε is 14 + 20i across c and −15 + 20i along c."]}, "run_times": {"this_property": ["r²SCAN single point with independent-particle optics (9 atoms, 624 k-points, 150 bands, k·p interpolation between the k-points, spin-polarised): 5.3 min on 4 vCPUs (AMD EPYC)."]}}